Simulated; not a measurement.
{"formula": "RbAgMoCl6", "space_group": "P312", "property": "Bader charges", "method": {"name": "r²SCAN+U+rVV10 (U = 2.7 eV on Mo), with Bader's analysis of the density", "program": "our DFT code", "known_error": "In our tests on over 100 crystals, our DFT code's and VASP's mean charges of an element differed by 0.01 e in the median, and by about 0.3 e at most, in perchlorates, where our DFT code's match a calculation with all the electrons."}, "notes": ["A Bader charge is not an oxidation state: in a salt it's usually smaller, and in an alloy it also counts how the atoms share the space.", "Our own script averages the atoms' charges, and gives any maximum of the density on a bond between two like atoms of a non-metal or metalloid to those atoms.", "The remaining notes are on the crystal's structure and ground state.", "r²SCAN+U+rVV10 can choose the wrong magnetic order, or give one to a crystal that really has none."], "caution": "The crystal's structure or ground state is in some doubt; see the notes after the results.", "structure": {"cell": {"a": 6.717, "c": 6.957}, "sites": [["Rb", "1a", 0, 0, 0], ["Ag", "1d", "1/3", "2/3", 0.5], ["Mo", "1f", "2/3", "1/3", 0.5], ["Cl", "6l", 0.3818, 0.0353, 0.7007]], "relaxed_in": "r²SCAN+U+rVV10 (U = 2.7 eV on Mo)", "starting_structure": "a calculated one from the Alexandria database"}, "values": {"mean_charges_e": {"Rb": 0.89, "Ag": 0.67, "Mo": 2.0, "Cl": -0.59}, "mean_basin_volumes_Å3": {"Rb": 28.4, "Ag": 19.4, "Mo": 12.5, "Cl": 31.8}}, "ground_state": {"method": "r²SCAN+U+rVV10", "program": "our DFT code", "energy_above_hull_meV_per_atom": 78, "magnetic_order": "ferromagnetic", "kind_of_order_is_decided_in_this_method": false}, "notes_on_the_results": {"notes": ["The basins leave out 8% of the cell, where the density is under 0.001 electrons per bohr³.", "The remaining notes are on the crystal's structure and ground state.", "The magnetic order is undecided, since the lowest states are too close to rank with confidence.", "The gap depends on the order: in r²SCAN+U+rVV10 and on the same k-points, another state, with opposed spins and no net moment, has a gap that is 0.06 eV wider.", "The gap in r²SCAN+U+rVV10 may be too narrow, but a U on Mo or W can also open a gap in a crystal that is really a metal."]}, "run_times": {"this_property": ["Our DFT code, r²SCAN+U+rVV10 single point with Bader charges (9 atoms, 150 k-points, spin-polarised): 85 s on 4 vCPUs (Intel Xeon)."]}}